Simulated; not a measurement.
{"formula": "SrCaRu2Ge2", "space_group": "P4mm", "property": "Bader charges", "method": {"name": "r²SCAN, with Bader's analysis of the density", "program": "our DFT code", "known_error": "In our tests on over 100 crystals, our DFT code's and VASP's mean charges of an element differed by 0.01 e in the median, and by about 0.3 e at most, in perchlorates, where our DFT code's match a calculation with all the electrons."}, "notes": ["A Bader charge is not an oxidation state: in a salt it's usually smaller, and in an alloy it also counts how the atoms share the space.", "Our own script averages the atoms' charges, and gives any maximum of the density on a bond between two like atoms of a non-metal or metalloid to those atoms.", "Electrons between the atoms, as in an electride, count as an atom's unless the density has a maximum there."], "values": {"mean_charges_e": {"Sr": 1.31, "Ca": 1.33, "Ru": -0.67, "Ge": -0.65}, "mean_basin_volumes_Å3": {"Sr": 21.1, "Ca": 15.9, "Ru": 20.0, "Ge": 27.3}}, "structure": {"cell": {"a": 4.353, "c": 6.946}, "sites": [["Sr", "1a", 0, 0, 0], ["Ca", "1b", 0.5, 0.5, 0.3769], ["Ru", "2c", 0.5, 0, 0.6711], ["Ge", "1a", 0, 0, 0.5011], ["Ge", "1b", 0.5, 0.5, 0.8461]], "relaxed_in": "r²SCAN", "starting_structure": "a calculated one from the Open Quantum Materials Database"}, "ground_state": {"method": "r²SCAN", "program": "our DFT code", "energy_above_hull_meV_per_atom": 4, "magnetic_order": "none"}, "run_times": {"this_property": ["Our DFT code, r²SCAN single point with Bader charges (6 atoms, 640 k-points): 25 s on 4 vCPUs (AMD EPYC)."]}}